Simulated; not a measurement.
{"formula": "SO2ClF", "space_group": "Pca2_1", "property": "orbital make-up of the electronic states", "method": {"name": "r²SCAN+rVV10, with Löwdin's projections of the states", "program": "our DFT code", "known_error": "In our tests on 61 crystals, our DFT code and VASP agreed within 0.05 eV on a centre and 1 point on a share nine times in ten, but another choice of orbitals often changes a share by 10 to 60% of itself, and typically moves a centre by 0.1 eV, or by 0.3 for an early metal's d and 0.7 for a metal's p."}, "notes": ["Our DFT code projects the states on free atoms' orbitals, made orthogonal by Löwdin's method, and our own script averages over energy, so counts and shares are approximate.", "A shell's centre is the mean energy of the middle 80% of its filled states, over all its element's atoms, and its marks are the means around their 10% and 90% points. Its count includes its share of the bonds, so a formally empty shell has one too.", "What a shell has below the lowest energy that is counted, as in the 2s bands of N, O and F, is left out, so its count can be short.", "Energies are from the valence-band top, and states are counted down to −12 eV. A shell may have gaps between its marks, so its centre is a mean and needn't be a level. Weight in a distant band can pull a mark far out, and the centre too.", "The shares of the highest filled and the lowest empty state are means over any states that are degenerate with them. Those within 0.3 eV can differ, since a flatter band nearby can outweigh that state.", "The remaining notes are on the crystal's structure and ground state.", "In a crystal of molecules, the gap in r²SCAN+rVV10 was typically 35 to 45% narrower than by G₀W₀ in our tests."], "caution": "Some of these results are doubtful; see the notes after them.", "values": {"filled_shells": {"S 3p": {"electrons_per_atom": 1.4, "centre_eV": -5.85, "lower_mark_eV": -8.1, "upper_mark_eV": -2.5}, "Cl 3p": {"electrons_per_atom": 5.1, "centre_eV": -1.37, "lower_mark_eV": -5.3, "upper_mark_eV": -0.1}, "O 2p": {"electrons_per_atom": 4.7, "centre_eV": -2.34, "lower_mark_eV": -5.8, "upper_mark_eV": -0.4}, "F 2p": {"electrons_per_atom": 5.4, "centre_eV": -4.79, "lower_mark_eV": -8.7, "upper_mark_eV": -2.3}}, "shares_within_0.3_eV_of_the_valence_band_top_percent": {"Cl 3p": 50, "O 2p": 49, "the rest": 1}, "shares_within_0.3_eV_of_the_conduction_band_bottom_percent": {"Cl 3p": 31, "O 2p": 14, "S 3p": 10, "F 2p": 6, "the rest": 39}, "shares_of_the_highest_filled_state_percent": {"O 2p": 52, "Cl 3p": 47, "F 2p": 1, "the rest": 1}, "shares_of_the_lowest_empty_state_percent": {"Cl 3p": 27, "O 2p": 13, "F 2p": 7, "S 3p": 6, "the rest": 47}}, "structure": {"cell": {"a": 10.75, "b": 7.426, "c": 8.781}, "sites": [["S", "4a", 0.0533, 0.0042, 0], ["S", "4a", 0.198, 0.4829, 0.0828], ["Cl", "4a", 0.0747, 0.5114, 0.2494], ["Cl", "4a", 0.1834, 0.9885, 0.84], ["O", "4a", 0.007, 0.8264, 0.4929], ["O", "4a", 0.1003, 0.9321, 0.1381], ["O", "4a", 0.144, 0.5407, 0.9437], ["O", "4a", 0.24, 0.3155, 0.5981], ["F", "4a", 0.0391, 0.1373, 0.4348], ["F", "4a", 0.2079, 0.6315, 0.6304]], "relaxed_in": "r²SCAN+rVV10", "starting_structure": "a calculated one from the Materials Project"}, "ground_state": {"method": "r²SCAN+rVV10", "program": "our DFT code", "energy_above_hull_meV_per_atom": 0, "magnetic_order": "none"}, "notes_on_the_results": {"notes": ["The rest of the states lies in shells that aren't named, such as most elements' outer s, or in no orbital, as between the atoms. At the lowest empty state it is so large that the named shells are a poor description."]}, "run_times": {"this_property": ["Our DFT code, r²SCAN+rVV10 single point with density of states (40 atoms, 36 k-points, 336-point k-mesh for the density of states): 4.7 min on 16 vCPUs (Intel Xeon)."]}}